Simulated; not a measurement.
{"formula": "YSc2Fe9", "space_group": "R-3m", "property": "Bader charges", "method": {"name": "r²SCAN, with Bader's analysis of the density", "program": "our DFT code", "known_error": "In our tests on over 100 crystals, our DFT code's and VASP's mean charges of an element differed by 0.01 e in the median, and by about 0.3 e at most, in perchlorates, where our DFT code's match a calculation with all the electrons."}, "notes": ["Sites are numbered by element in the order of the structure's list, and are given only where an element's atoms differ by 0.05 e or more.", "A Bader charge is not an oxidation state: in a salt it's usually smaller, and in an alloy it also counts how the atoms share the space.", "Our own script averages the atoms' charges, and gives any maximum of the density on a bond between two like atoms of a non-metal or metalloid to those atoms.", "Electrons between the atoms, as in an electride, count as an atom's unless the density has a maximum there.", "The remaining notes are on the crystal's structure and ground state.", "r²SCAN puts the magnetic metals Cr, Fe and Co too low in energy beside many of their compounds, so one that has been made can seem unstable, most of all where that element is among its competing phases.", "r²SCAN can give a metal moments that are too large, or that the real one lacks, and can choose the wrong order."], "values": {"mean_charges_e": {"Y": 1.63, "Sc": 1.44, "Fe": -0.5}, "charges_of_unlike_sites_e": {"Fe1": -0.68, "Fe2": -0.36, "Fe3": -0.52}, "mean_basin_volumes_Å3": {"Y": 14.5, "Sc": 11.3, "Fe": 15.5}}, "structure": {"cell": {"a": 5.051, "c": 23.95}, "sites": [["Y", "3a", 0, 0, 0], ["Sc", "6c", 0, 0, 0.1439], ["Fe", "3b", 0, 0, 0.5], ["Fe", "6c", 0, 0, 0.3329], ["Fe", "18h", 0.1666, 0.8334, 0.2501]], "relaxed_in": "r²SCAN", "starting_structure": "a calculated one from the Alexandria database"}, "ground_state": {"method": "r²SCAN", "program": "our DFT code", "energy_above_hull_meV_per_atom": 11, "magnetic_order": "ferrimagnetic"}, "run_times": {"this_property": ["Our DFT code, r²SCAN single point with Bader charges (12 atoms, 500 k-points, spin-polarised): 29 s on 16 vCPUs (AMD EPYC)."]}}